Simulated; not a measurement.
{"material": "amorphous SiO₂/largely crystalline HfO₂ with an oxide layer of 75% Zr and 25% La", "family": "dipole layers between amorphous silica and largely crystalline hafnia", "design": {"dopant": "La", "codopant": "Zr", "share": 75}, "added_cations_1e14_per_cm2": {"La": 1.81, "Zr": 5.44}, "method": "Learned potentials made this structure. NEP89 quenched the two films, and PET-MAD relaxed them, and then, with every mass set to 25 u, melted the middle of the stack at 5000 K, held it at 3200 K for 4.5 ps, cooled it to 1400 K in 9 ps and then to 100 K, and relaxed it. r²SCAN at 500 eV (PAW, Γ point, dipole correction) then relaxed it for up to 12 steps, towards 0.12 eV/Å. Atoms tagged 0 stayed where the potentials put them, and those tagged 2 moved as one body. The undoped stacks' and crystalline oxides' values were calculated beforehand in the DFT code, with the same PAW files. A threshold shift is the vacuum step of a blank, which is the same stack with a layer of HfO₂, less this stack's.", "check_against_measurements": "This method missed its check: for six elements, differences between mean shifts were 0.32 V off, where 0.25 was allowed and predicting no change gives 0.44. That supports a large change's direction, and not its size. The other quantities are unchecked. No measured shift was compared for Zr.", "limits": "There is no silicon channel, gate metal or fixed charge, and the layer was put at the interface by hand. The potentials have no explicit long-range electrostatics. PET-MAD's energies favour large dipoles more than r²SCAN's do, so it probably exaggerates differences between layers. The slab's free faces can set its gap. The melt's height is fixed by an assumed volume for each oxide, which the added thickness mostly repeats.", "note": "This is one small glass. Its step scatters from glass to glass by 0.6 to 1.2 V, depending on the layer, so only the mean of many is a prediction. A state's shares are as the DFT code divides it among the atoms, and another division would give other shares.", "zero_of_the_shifts": "The blank only adds HfO₂ to HfO₂, which should shift nothing, yet its vacuum step lies 0.26 ± 0.05 V from that of the stack with no layer, for an unknown cause. So the zero of these shifts is unsure by about that much, and those from the blank were mostly more negative than the measured ones. This layer's mean shift is negative from the blank and positive from the stack with no layer, so the calculation doesn't show which way it moves a threshold.", "threshold_shift_of_all_cells_V": {"mean": -0.254, "standard_error": 0.067, "cells": 128, "mean_from_the_stack_with_no_layer": 0.01}, "r2SCAN": {"vacuum_step_hafnia_less_silica_eV": -2.017, "slab_gap_eV": 3.811, "highest_filled_state_shares": {"O": 0.95, "Si": 0.0, "Hf": 0.04, "La": 0.0, "Zr": 0.0}, "lowest_empty_state_shares": {"O": 0.39, "Si": 0.0, "Hf": 0.31, "La": 0.02, "Zr": 0.28}, "threshold_shift_V": 0.741, "largest_force_left_eV_per_angstrom": 0.036, "dopants": {"La": {"effective_coordination_number": 6.17, "oxygen_bond_angstrom": 2.478, "share_of_its_oxygens_on_Si": 0.36, "share_of_its_oxygens_on_Hf": 0.86}, "Zr": {"effective_coordination_number": 5.28, "oxygen_bond_angstrom": 2.071, "share_of_its_oxygens_on_Si": 0.39, "share_of_its_oxygens_on_Hf": 0.68}}, "Si_O_Si_bridges": 40, "oxygens_on_one_Si": 16, "O_O_bonds": 0}, "structure_from_the_learned_potentials": {"cell_angstrom": [10.5, 10.5, 29.0], "elements": "O O O O O O Si O Si Si Si O O O O O Si Si Si O O O O O O Si Si Si O O O Si O O O O Si O O O O Si O O O O Si Si O O Si Si O O Si O O O O O Si Si Si Si O O O Si O O O Si O O Hf O O Hf Hf Hf O O O Hf O O O O Hf O O O Hf O O Hf O O O O Hf O Hf O O Hf O O O O O O Hf Hf Hf O Hf Hf O O O Hf Hf O Hf O O O Hf O Hf O O O O O O O O Hf Hf O O Hf O O O La La O Zr O O O Zr O Zr O O Zr O O O O Zr Zr O", "tags": "01000110010010111010110110011101111010000110111101110000110000011010101022221112112112212212212122211122122221112211111112221112121121212122221111111111111111111111111", "positions_angstrom": [[2.609, 7.785, 8.083], [6.453, 5.473, 11.766], [5.663, 5.964, 8.3], [4.306, 8.141, 6.135], [8.296, 1.01, 5.972], [8.622, 6.879, 12.216], [1.296, 5.115, 13.183], [8.242, 5.737, 7.295], [5.286, 4.387, 8.234], [9.446, 5.941, 16.792], [10.488, 8.053, 6.249], [6.395, 3.799, 7.225], [3.846, 4.015, 10.378], [2.153, 3.563, 5.515], [5.998, 3.645, 9.513], [1.375, 9.824, 9.12], [2.42, 4.193, 11.024], [8.825, 5.439, 5.809], [1.283, 8.23, 8.851], [3.838, 4.085, 7.572], [4.622, 1.47, 9.865], [2.305, 5.571, 11.951], [0.274, 1.742, 5.805], [8.039, 3.525, 12.464], [7.639, 10.38, 12.472], [6.728, 1.001, 6.302], [0.624, 3.317, 6.049], [6.363, 9.683, 11.792], [7.644, 6.819, 9.674], [9.918, 0.157, 10.663], [6.477, 1.127, 7.93], [5.56, 0.382, 9.048], [2.105, 3.014, 12.038], [6.366, 10.224, 10.273], [5.556, 2.958, 12.062], [6.797, 8.0, 7.319], [0.481, 3.366, 9.206], [1.538, 8.068, 5.731], [9.853, 0.628, 7.999], [2.889, 5.972, 6.06], [6.051, 10.086, 5.878], [3.912, 9.252, 13.446], [1.091, 1.878, 9.405], [4.785, 4.361, 5.155], [2.501, 10.055, 13.658], [1.416, 4.512, 9.821], [5.018, 2.911, 10.536], [0.268, 0.484, 9.332], [9.567, 6.902, 5.511], [9.694, 3.36, 10.298], [9.554, 3.333, 11.948], [7.305, 6.786, 11.284], [9.976, 4.324, 5.479], [4.895, 9.647, 8.2], [7.15, 6.618, 8.112], [6.222, 2.207, 5.318], [0.939, 6.628, 13.639], [1.145, 7.495, 10.258], [7.487, 4.775, 5.046], [0.604, 3.731, 7.604], [3.409, 4.463, 6.038], [5.507, 8.925, 6.881], [6.265, 3.812, 5.604], [6.546, 4.137, 12.698], [6.399, 8.078, 11.692], [0.049, 7.833, 7.901], [2.111, 4.388, 14.329], [2.859, 7.511, 6.5], [10.411, 4.527, 12.645], [9.984, 9.557, 5.9], [10.118, 1.986, 12.709], [9.77, 0.587, 6.392], [8.876, 3.647, 21.94], [1.883, 8.898, 21.947], [7.126, 10.312, 22.425], [3.626, 1.252, 23.954], [7.016, 5.08, 20.277], [1.888, 9.474, 15.758], [2.113, 3.162, 19.9], [5.378, 2.399, 23.528], [6.192, 6.702, 16.588], [8.52, 4.85, 17.646], [3.632, 8.943, 23.905], [2.066, 4.593, 16.362], [0.558, 5.764, 17.018], [1.879, 6.176, 22.137], [7.129, 6.502, 23.949], [8.836, 0.835, 16.724], [7.128, 5.062, 22.424], [1.879, 3.648, 21.943], [2.692, 8.395, 17.441], [5.381, 3.645, 21.941], [3.627, 10.311, 22.429], [6.1, 4.427, 14.242], [8.878, 8.896, 21.943], [8.929, 4.126, 19.652], [0.13, 6.502, 23.952], [5.377, 0.924, 22.14], [7.128, 1.253, 23.95], [10.474, 10.171, 20.38], [4.344, 1.518, 17.418], [4.811, 7.332, 18.86], [8.877, 2.399, 23.525], [3.629, 3.694, 23.899], [7.121, 7.933, 19.792], [1.88, 7.647, 23.529], [1.878, 0.926, 22.139], [0.128, 1.254, 23.952], [3.63, 6.5, 23.95], [5.758, 4.624, 18.075], [8.804, 7.393, 17.289], [4.063, 2.285, 19.277], [0.128, 10.313, 22.428], [3.628, 5.062, 22.424], [9.223, 8.311, 19.875], [3.993, 3.259, 16.32], [5.524, 3.626, 19.813], [5.337, 4.836, 16.094], [3.639, 4.707, 20.355], [0.402, 0.378, 15.141], [3.526, 9.909, 20.196], [5.379, 7.648, 23.525], [1.878, 2.399, 23.527], [0.127, 8.944, 23.903], [5.428, 9.15, 19.77], [9.486, 2.371, 18.664], [7.288, 2.675, 19.804], [8.878, 0.923, 22.137], [1.61, 9.845, 19.376], [5.376, 8.896, 21.941], [9.334, 9.32, 16.484], [6.858, 0.011, 20.187], [5.379, 6.174, 22.135], [9.06, 6.305, 19.562], [7.126, 8.945, 23.9], [5.136, 9.811, 17.81], [7.128, 3.696, 23.902], [2.24, 4.237, 18.299], [0.125, 3.695, 23.899], [0.128, 5.063, 22.425], [8.879, 7.648, 23.528], [8.879, 6.175, 22.138], [0.753, 7.968, 19.448], [7.784, 1.074, 18.584], [3.666, 5.956, 16.334], [9.12, 5.831, 15.214], [2.945, 0.67, 16.26], [2.416, 6.497, 19.104], [1.908, 1.908, 14.063], [6.27, 1.708, 17.447], [9.434, 7.384, 13.985], [8.452, 8.95, 14.714], [1.576, 1.457, 18.921], [0.357, 4.378, 20.234], [7.073, 6.366, 18.549], [5.114, 10.099, 12.78], [4.625, 8.04, 16.87], [3.562, 8.072, 12.409], [8.643, 9.623, 18.463], [1.657, 7.774, 12.084], [0.093, 8.866, 12.748], [4.068, 8.724, 14.996], [0.957, 2.936, 16.072], [0.683, 10.004, 17.494], [0.196, 1.524, 17.206], [9.537, 0.055, 12.609], [0.32, 8.224, 15.564]]}, "structure_after_r2SCAN": {"cell_angstrom": [10.5, 10.5, 29.0], "elements": "O O O O O O Si O Si Si Si O O O O O Si Si Si O O O O O O Si Si Si O O O Si O O O O Si O O O O Si O O O O Si Si O O Si Si O O Si O O O O O Si Si Si Si O O O Si O O O Si O O Hf O O Hf Hf Hf O O O Hf O O O O Hf O O O Hf O O Hf O O O O Hf O Hf O O Hf O O O O O O Hf Hf Hf O Hf Hf O O O Hf Hf O Hf O O O Hf O Hf O O O O O O O O Hf Hf O O Hf O O O La La O Zr O O O Zr O Zr O O Zr O O O O Zr Zr O", "tags": "01000110010010111010110110011101111010000110111101110000110000011010101022221112112112212212212122211122122221112211111112221112121121212122221111111111111111111111111", "positions_angstrom": [[2.609, 7.785, 8.083], [6.506, 5.573, 11.724], [5.663, 5.964, 8.3], [4.306, 8.141, 6.135], [8.296, 1.01, 5.972], [8.806, 6.763, 12.08], [1.519, 5.225, 12.997], [8.242, 5.737, 7.295], [5.286, 4.387, 8.234], [9.619, 6.015, 16.571], [10.488, 8.053, 6.249], [6.395, 3.799, 7.225], [4.043, 4.104, 10.184], [2.153, 3.563, 5.515], [6.163, 3.617, 9.454], [1.362, 9.814, 9.153], [2.616, 4.26, 10.85], [8.825, 5.439, 5.809], [1.279, 8.227, 8.847], [3.838, 4.085, 7.572], [4.695, 1.472, 9.894], [2.528, 5.624, 11.775], [0.274, 1.742, 5.805], [8.18, 3.656, 12.411], [7.739, 10.662, 12.435], [6.728, 1.001, 6.302], [0.624, 3.317, 6.049], [6.559, 9.805, 11.779], [7.666, 6.883, 9.642], [9.964, 0.248, 10.712], [6.477, 1.127, 7.93], [5.593, 0.367, 9.047], [2.386, 3.018, 11.818], [6.461, 10.204, 10.224], [5.667, 3.033, 12.009], [6.797, 8.0, 7.319], [0.555, 3.37, 9.186], [1.538, 8.068, 5.731], [9.853, 0.628, 7.999], [2.889, 5.972, 6.06], [6.051, 10.086, 5.878], [4.077, 9.219, 13.253], [1.136, 1.874, 9.372], [4.785, 4.361, 5.155], [2.58, 9.919, 13.324], [1.539, 4.52, 9.714], [5.16, 2.934, 10.474], [0.263, 0.501, 9.347], [9.567, 6.902, 5.511], [9.783, 3.429, 10.257], [9.688, 3.419, 11.899], [7.426, 6.839, 11.251], [9.976, 4.324, 5.479], [4.895, 9.647, 8.2], [7.15, 6.618, 8.112], [6.222, 2.207, 5.318], [1.172, 6.735, 13.472], [1.187, 7.462, 10.242], [7.487, 4.775, 5.046], [0.604, 3.731, 7.604], [3.409, 4.463, 6.038], [5.507, 8.925, 6.881], [6.265, 3.812, 5.604], [6.668, 4.215, 12.607], [6.716, 8.201, 11.799], [0.049, 7.833, 7.901], [2.355, 4.464, 14.113], [2.859, 7.511, 6.5], [10.636, 4.595, 12.518], [9.984, 9.557, 5.9], [10.267, 2.091, 12.671], [9.77, 0.587, 6.392], [9.064, 3.712, 21.681], [2.071, 8.963, 21.688], [7.314, 10.377, 22.166], [3.814, 1.317, 23.695], [7.191, 5.149, 20.032], [2.025, 9.518, 15.504], [2.31, 3.198, 19.659], [5.566, 2.464, 23.269], [6.305, 6.802, 16.374], [8.689, 4.927, 17.424], [3.82, 9.008, 23.646], [2.194, 4.63, 16.128], [0.724, 5.83, 16.841], [2.067, 6.241, 21.878], [7.317, 6.568, 23.69], [8.992, 0.928, 16.464], [7.316, 5.127, 22.165], [2.067, 3.713, 21.684], [2.814, 8.586, 17.296], [5.569, 3.71, 21.682], [3.815, 10.376, 22.17], [6.238, 4.482, 14.153], [9.066, 8.961, 21.684], [9.119, 4.214, 19.413], [0.317, 6.567, 23.693], [5.564, 0.99, 21.881], [7.316, 1.318, 23.691], [10.679, 10.229, 20.108], [4.471, 1.574, 17.156], [4.933, 7.422, 18.673], [9.065, 2.464, 23.266], [3.817, 3.759, 23.64], [7.293, 8.028, 19.512], [2.068, 7.712, 23.27], [2.066, 0.991, 21.88], [0.315, 1.319, 23.693], [3.818, 6.566, 23.691], [5.939, 4.703, 17.85], [8.945, 7.464, 17.039], [4.239, 2.347, 19.025], [0.316, 10.378, 22.169], [3.816, 5.127, 22.165], [9.394, 8.411, 19.621], [4.105, 3.342, 16.125], [5.707, 3.677, 19.561], [5.433, 4.936, 15.924], [3.81, 4.747, 20.092], [0.508, 0.378, 14.784], [3.702, 10.012, 19.953], [5.567, 7.713, 23.266], [2.066, 2.464, 23.268], [0.315, 9.009, 23.644], [5.594, 9.23, 19.527], [9.675, 2.452, 18.43], [7.476, 2.751, 19.551], [9.066, 0.988, 21.878], [1.814, 9.9, 19.066], [5.564, 8.961, 21.682], [9.49, 9.4, 16.245], [7.038, 0.092, 19.93], [5.567, 6.239, 21.876], [9.222, 6.392, 19.323], [7.314, 9.01, 23.641], [5.291, 9.884, 17.573], [7.316, 3.761, 23.643], [2.355, 4.241, 18.057], [0.313, 3.76, 23.64], [0.316, 5.128, 22.166], [9.067, 7.713, 23.27], [9.067, 6.24, 21.879], [0.901, 8.037, 19.176], [7.942, 1.164, 18.324], [3.746, 6.059, 16.233], [9.34, 5.871, 14.995], [3.088, 0.747, 15.918], [2.506, 6.518, 18.837], [2.09, 1.959, 13.788], [6.394, 1.793, 17.219], [9.631, 7.426, 13.756], [8.68, 9.077, 14.421], [1.794, 1.498, 18.626], [0.544, 4.474, 19.99], [7.249, 6.44, 18.314], [5.25, 10.173, 12.72], [4.735, 8.101, 16.699], [3.829, 8.018, 12.225], [8.809, 9.722, 18.21], [1.855, 7.961, 11.963], [0.172, 8.9, 12.566], [4.13, 8.756, 14.83], [1.084, 2.994, 15.779], [0.81, 10.117, 17.198], [0.336, 1.625, 16.962], [9.652, 0.132, 12.724], [0.474, 8.262, 15.396]]}, "run_times": ["melt and quench of 2 cells with the learned potential PET-MAD, 64 runs (167 atoms): 2,457 to 5,868 s each on 4 vCPUs (AMD EPYC, Intel Xeon).", "r²SCAN relaxation, 128 runs (167 atoms): 83 to 925 s each on 16 vCPUs (AMD EPYC, Intel Xeon).", "HSE06 single point, 4 runs (167 atoms): 431 to 597 s each on 16 vCPUs (AMD EPYC)."]}